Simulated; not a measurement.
{"formula": "Ba2Bi2O5", "space_group": "P4/mmm", "property": "phonon spectrum", "method": {"name": "harmonic phonons by finite displacements in r²SCAN", "program": "Our DFT code for the forces and phonopy 4.13 for the interpolation, with our own scripts for the force constants and sums", "known_error": "In our tests of r²SCAN, 11 of 136 crystals with a measured structure had an imaginary mode, and in 7 crystals whose lowest mode was at 20i to 73i cm⁻¹, VASP's lay within 9 cm⁻¹ of it."}, "notes": ["The force constants are from frozen waves at 8 distinct wavevectors, on a superlattice that is at least 12 Å across.", "The electrons are smeared by 0.15 eV, which weakens any anomaly that comes from the Fermi surface.", "The zone's boundary is listed only where a wave doubles the cell.", "In a metal an imaginary mode can depend on the functional: in our test on a compound without moments, one of about 70i cm⁻¹ in r²SCAN was a real 75 in PBEsol.", "The k-points can move a metal's low modes far: in our tests a denser mesh raised one by half in one metal, and made a large imaginary one real in another.", "The dispersion's lines are in the reciprocal axes of the conventional cell, and run from Γ up to the wave that doubles the primitive cell. A point with * is interpolated, which is least sure for the lowest branches, and can make a real mode imaginary.", "A negative frequency is an imaginary one.", "The vibrations are calculated without spin–orbit coupling, which can shift them with such heavy atoms."], "caution": "Some of these results are doubtful; see the notes after them.", "values": {"has_imaginary_modes": true, "most_imaginary_frequency_cm-1": -124, "most_imaginary_at": "R", "highest_frequency_cm-1": 651, "optical_frequencies_at_gamma_cm-1": [-25, -25, 55, 66, 66, 69, 69, 93, 93, 117, 124, 141, 141, 143, 144, 149, 149, 187, 187, 201, 232, 232, 295, 597], "frequencies_at_zone_boundary_cm-1": {"R": [-124, 20, 38, 46, 64, 64, 75, 76, 86, 89, 98, 115, 119, 129, 176, 176, 181, 185, 194, 200, 214, 215, 247, 318, 504, 526, 647], "A": [-119, -119, -92, -68, 37, 37, 58, 58, 71, 78, 93, 136, 136, 154, 154, 156, 206, 206, 269, 269, 290, 312, 477, 478, 520, 551, 644], "M": [-106, -97, -97, -43, 43, 43, 49, 64, 67, 67, 91, 111, 111, 161, 161, 164, 197, 197, 258, 272, 272, 337, 475, 480, 519, 584, 606], "X": [-40, 36, 44, 45, 53, 56, 59, 75, 85, 96, 97, 106, 115, 124, 137, 153, 157, 167, 193, 224, 225, 225, 247, 323, 505, 552, 604], "Z": [-36, -36, 19, 19, 37, 37, 71, 80, 80, 89, 89, 95, 109, 138, 145, 145, 150, 155, 155, 186, 196, 196, 224, 224, 247, 254, 651]}, "dispersion_cm-1": {"(ζ, 0, 0)": {"ζ = 0": [-25, -25, 0, 0, 0, 55, 66, 66, 69, 69, 93, 93, 117, 124, 141, 141, 143, 144, 149, 149, 187, 187, 201, 232, 232, 295, 597], "ζ = 1/4*": [26, 31, 36, 44, 59, 72, 72, 80, 83, 86, 96, 98, 110, 111, 137, 147, 173, 182, 196, 199, 201, 236, 260, 296, 400, 444, 599], "ζ = 1/2": [-40, 36, 44, 45, 53, 56, 59, 75, 85, 96, 97, 106, 115, 124, 137, 153, 157, 167, 193, 224, 225, 225, 247, 323, 505, 552, 604]}, "(ζ, ζ, 0)": {"ζ = 0": [-25, -25, 0, 0, 0, 55, 66, 66, 69, 69, 93, 93, 117, 124, 141, 141, 143, 144, 149, 149, 187, 187, 201, 232, 232, 295, 597], "ζ = 1/4": [-29, 33, 43, 46, 52, 64, 66, 67, 72, 81, 84, 87, 99, 120, 143, 153, 167, 170, 231, 242, 262, 308, 383, 393, 436, 530, 601], "ζ = 1/2": [-106, -97, -97, -43, 43, 43, 49, 64, 67, 67, 91, 111, 111, 161, 161, 164, 197, 197, 258, 272, 272, 337, 475, 480, 519, 584, 606]}, "(0, 0, ζ)": {"ζ = 0": [-25, -25, 0, 0, 0, 55, 66, 66, 69, 69, 93, 93, 117, 124, 141, 141, 143, 144, 149, 149, 187, 187, 201, 232, 232, 295, 597], "ζ = 1/4*": [-29, -29, 12, 12, 43, 49, 49, 77, 77, 88, 90, 90, 115, 132, 141, 143, 143, 154, 154, 184, 190, 190, 195, 229, 229, 287, 625], "ζ = 1/2": [-36, -36, 19, 19, 37, 37, 71, 80, 80, 89, 89, 95, 109, 138, 145, 145, 150, 155, 155, 186, 196, 196, 224, 224, 247, 254, 651]}}, "density_of_states": {"bin_width_cm-1": 40, "percent_of_modes": [6, 21, 15, 11, 10, 7, 6, 4, 2, 1, 1, 2, 3, 1, 1, 2, 1], "percent_imaginary": 6.3}, "mean_frequency_cm-1": null, "zero_point_energy_meV_per_atom": null, "vibrational_entropy_J_per_K_mol_atoms": null, "isochoric_heat_capacity_J_per_K_mol_atoms": null}, "structure": {"cell": {"a": 4.553, "c": 7.835}, "sites": [["Ba", "1a", 0, 0, 0], ["Ba", "1b", 0, 0, 0.5], ["Bi", "2h", 0.5, 0.5, 0.2677], ["O", "1c", 0.5, 0.5, 0], ["O", "4i", 0, 0.5, 0.263]], "relaxed_in": "r²SCAN", "starting_structure": "a calculated one from the Open Quantum Materials Database"}, "ground_state": {"method": "r²SCAN", "program": "our DFT code", "energy_above_hull_meV_per_atom": 94, "magnetic_order": "none"}, "notes_on_the_results": {"notes": ["The imaginary modes weren't calculated again with more k-points, although too few can make one where the bands are steep.", "There are imaginary modes at 8 of the 8 wavevectors that were calculated. The lowest calculated mode is 124i cm⁻¹ at R. It has 99% of its kinetic energy on O. O moves furthest. So the crystal, as calculated, would distort at 0 K, unless zero-point motion prevents it. Heat can make such a structure stable, which harmonic phonons can't show.", "The sums over the modes don't count as values, since they need every mode to be real. With every imaginary mode, which is 6.3% of all, taken as a real one of the same size, the sums over the zone give a mean frequency of 183 cm⁻¹, a zero-point energy of 34.0 meV per atom, and at 298 K an entropy of 37.5 and a heat capacity of 22.7 J/(K·mol of atoms). The lowest gap in the spectrum runs from 590 to 597 cm⁻¹.", "It's calculated as a metal, without LO–TO splitting, so if the real crystal has a gap, the top of each band of modes may be too low.", "The remaining notes are on the crystal's structure and ground state.", "The crystal lies 94 meV per atom above another structure of this formula, one from our own calculations in space group P2_1/m.", "Another structure of this formula, one from the Materials Project in space group P2_1/c, lies 92 meV per atom below the crystal.", "The ground state's bands, in r²SCAN, touch or overlap only slightly, and that functional can close a real gap."]}, "run_times": {"this_property": ["Our DFT code, r²SCAN single point (9 atoms, 512 k-points): 16 s on 4 vCPUs (AMD EPYC).", "Our DFT code, r²SCAN single point, 38 runs: from 14 s (9 atoms, 512 k-points) to 96 s (36 atoms, 128 k-points) on 16 vCPUs, summing to 25 min.", "phonopy, phonon spectrum and thermal properties from given force constants (9 atoms): 2 s on 4 vCPUs (AMD EPYC).", "phonopy, phonon density of states from given force constants (9 atoms): 2 s on 4 vCPUs (AMD EPYC).", "phonopy, phonon dispersion from given force constants (9 atoms): 2 s on 4 vCPUs (AMD EPYC).", "Together these used 6.6 vCPU-hours."]}}